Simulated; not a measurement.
{"formula": "MnOs2O8", "space_group": "P-1", "property": "magnetic ordering temperature, exchange couplings and magnons", "method": {"name": "r²SCAN linear response, with a classical Monte Carlo", "program": "The DFT code and UppASD 6.0.2"}, "notes": ["These values belong to the calculated collinear order, which may well not be the real one, and another order would have others.", "The spins are turned slightly, with all the electrons free to relax, and the energy is mapped on E = −Σ J e·e over pairs of unit vectors, so a positive J favours parallel spins.", "The Curie–Weiss temperature is much rougher than an ordering temperature, and can have the wrong sign where couplings compete.", "A coupling's neighbours are the number of such pairs that an atom of its first site has, on average.", "With the same couplings, quantum spins S would have mean-field and Curie–Weiss temperatures (S + 1)/S times as large as these classical ones.", "An element's sites are numbered as they come in the structure.", "The values leave out spin–orbit coupling.", "The remaining notes are on the crystal's structure and ground state.", "The crystal's structure is within 0.1 Å of space group C2/m.", "Without a U, the gap in r²SCAN+rVV10 of a compound with moments on an open d shell can be several times too narrow.", "r²SCAN+rVV10 can choose the wrong magnetic order, or give one to a crystal that really has none."], "caution": "Some of these results are doubtful; see the notes after them.", "values": {"neel_temperature_K": 132, "mean_field_temperature_K": 178, "curie_weiss_temperature_K": -226, "model_keeps_the_order": true, "magnon_bandwidth_meV": 29, "mean_spins_with_what_they_induce_μB": {"Mn": 3.74}, "chief_couplings": [{"pair": "Mn–Mn", "distance_Å": 5.27, "neighbours": 2, "spins": "parallel", "J_meV": -0.1}, {"pair": "Mn–Mn", "distance_Å": 5.37, "neighbours": 2, "spins": "opposed", "J_meV": -3.6}, {"pair": "Mn–Mn", "distance_Å": 6.0, "neighbours": 2, "spins": "opposed", "J_meV": -11.1}, {"pair": "Mn–Mn", "distance_Å": 7.16, "neighbours": 2, "spins": "parallel", "J_meV": -3.6}, {"pair": "Mn–Mn", "distance_Å": 7.19, "neighbours": 2, "spins": "opposed", "J_meV": -2.6}, {"pair": "Mn–Mn", "distance_Å": 7.98, "neighbours": 2, "spins": "opposed", "J_meV": -1.4}, {"pair": "Mn–Mn", "distance_Å": 7.98, "neighbours": 2, "spins": "opposed", "J_meV": -0.8}, {"pair": "Mn–Mn", "distance_Å": 8.87, "neighbours": 2, "spins": "opposed", "J_meV": -1.7}, {"pair": "Mn–Mn", "distance_Å": 9.82, "neighbours": 2, "spins": "opposed", "J_meV": -8.4}]}, "structure": {"cell": {"a": 5.27, "b": 5.331, "c": 5.371, "alpha": 68.13, "beta": 85, "gamma": 84.95}, "sites": [["Mn", "1a", 0, 0, 0], ["Os", "2i", 0.2958, 0.6433, 0.6379], ["O", "2i", 0.1579, 0.3608, 0.8784], ["O", "2i", 0.1633, 0.8897, 0.3571], ["O", "2i", 0.2978, 0.8443, 0.8433], ["O", "2i", 0.36, 0.4027, 0.3995]], "relaxed_in": "r²SCAN+rVV10", "starting_structure": "a calculated one from the Open Quantum Materials Database"}, "ground_state": {"method": "r²SCAN+rVV10", "program": "dft", "energy_above_hull_meV_per_atom": 147, "magnetic_order": "antiferromagnetic", "kind_of_order_is_decided_in_this_method": false}, "notes_on_the_results": {"notes": ["In this calculation it is an insulator, with a gap of 0.14 eV. That is judged on a k-mesh, between whose points so narrow a gap may close. The moments on Os (0.37 μB) and O3 (0.13 μB) count as induced, and not as spins. Induced moments are by Hirshfeld's partitioning.", "All of one atom's couplings add up to: Mn +46.1 meV. In such a sum each counts as positive where it favours this order. The model fades them out between 7 and 14 Å, and each sum is of the faded ones, though the chief couplings are given whole. In the model, parallel spins lie 52 meV per spin above this order, with the structure held.", "In the model this order is stable against every small turn, so no spiral, canting or other order lies lower.", "The order's stiffness depends on distant couplings, which fade out of the model between 7 and 14 Å, so the Monte Carlo's figure is rough.", "The magnons are from linear spin-wave theory without anisotropy, and long waves travel at 23 km/s in the fastest direction and 6.6 in the slowest. But the long waves depend too much on distant couplings for that to be given as a value.", "The response is on a k-mesh of 128 points, with a smearing of 0.05 eV. The DFT code warned that this smearing is too wide for a gap on that mesh, so the couplings may be far from those at 0 K.", "For Cr, Mn, Fe and Ni, r²SCAN's couplings are usually too strong (judging by Alaei et al., arXiv:2504.15764). Classical spins order too low, which partly hides that in the temperature.", "The remaining notes are on the crystal's structure and ground state.", "The crystal's relaxation began in space group P-3 with 11 atoms in the primitive cell, and didn't keep that symmetry.", "The magnetic order is undecided, since the states that were compared may fill their orbitals differently."]}, "run_times": {"this_property": ["r²SCAN single point (22 atoms, 50 k-points, spin-polarised, light settings): 7 s on 16 vCPUs (Intel Xeon).", "r²SCAN single point with exchange couplings (22 atoms, 128 k-points, spin-polarised): 9.5 min on 16 vCPUs (Intel Xeon).", "UppASD, classical Heisenberg Monte Carlo temperature scan with the model's ground state and spin waves (2 spins and 76 couplings per cell, supercells of some thousands of spins): 84 s on 2 vCPUs (AMD EPYC).", "Together these used 2.6 vCPU-hours."]}}